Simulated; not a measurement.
{"formula": "CuV2O6", "space_group": "C2/m", "property": "a calculation that gave no result", "of": {"calculation": "magnetocrystalline anisotropy", "settings": {"functional": "r2SCAN", "self-consistent": false}}, "method": {"name": "magnetocrystalline anisotropy, for the crystal as relaxed in r²SCAN", "program": "dft"}, "notes": ["The remaining notes are on the crystal's structure and ground state.", "r²SCAN can choose the wrong magnetic order, or give one to a crystal that really has none."], "caution": "The crystal's structure or ground state is in some doubt; see the notes after the results.", "structure": {"cell": {"a": 9.199, "b": 3.502, "c": 6.507, "beta": 109.02}, "sites": [["Cu", "2a", 0, 0, 0], ["V", "4i", 0.1986, 0, 0.6646], ["O", "4i", 0.0372, 0, 0.7337], ["O", "4i", 0.3033, 0, 0.4278], ["O", "4i", 0.3464, 0, 0.892]], "relaxed_in": "r²SCAN", "starting_structure": "a calculated one from the Open Quantum Materials Database"}, "ground_state": {"method": "r²SCAN", "program": "dft", "energy_above_hull_meV_per_atom": 8, "magnetic_order": "antiferromagnetic"}, "notes_on_the_results": {"notes": ["The anisotropy is not settled, since second variation couldn't be solved, and self-consistent runs alone aren't made for an order of so low a symmetry. The finest k-mesh has 60 points, with a smearing of 0.05 eV.", "The remaining notes are on the crystal's structure and ground state.", "The crystal lies 8 meV per atom above another structure of this formula, one from the Materials Project in space group P-1.", "Without a U, the gap in r²SCAN of a compound with moments on an open d shell can be several times too narrow."]}, "run_times": {"this_calculation": ["r²SCAN single point with force-theorem magnetic anisotropy, stopped by an error (18 atoms, 60 k-points, spin-polarised): 26 s on 16 vCPUs (AMD EPYC).", "r²SCAN single point (18 atoms, 60 k-points, spin-polarised): 40 s on 4 vCPUs (AMD EPYC).", "pymatgen, Ewald sums of magnetic dipoles: 1 s on 4 vCPUs (AMD EPYC).", "Together these used 9.7 vCPU-minutes."]}}